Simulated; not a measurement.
{"formula": "Ga2SiS", "space_group": "I-42d", "property": "point defect", "of": {"defect": "Si on S's site"}, "method": {"name": "HSE06 supercell at one k-point, with the atoms held where r²SCAN left them after a search in PBEsol, and corrected for its size", "program": "VASP 6.6.1, with our DFT code for the band gap and the permittivities, and pydefect 0.10.1 for the correction"}, "notes": ["Charges from +2 to −2 were calculated, in a supercell of 48 atoms whose images lie 10.4 Å apart. There, at one mean-value k-point, away from Γ, VASP relaxed 16 defect structures with PBEsol, and then, with r²SCAN, the best at each charge that the defect held. A relaxation stops, often at its first step in the second functional, once it is predicted to gain under 4 meV more in the first or 8 meV in the second, and that gain is counted. One that runs out of steps may have up to 50 meV left. The size correction (after Kumagai and Oba) uses a static permittivity of 13.5 to 14.8 by axis.", "Only the nearest neighbours are listed, so longer bonds may be left out.", "The remaining notes are on the crystal's structure and ground state.", "The gap in r²SCAN is typically 20 to 30% too narrow, by our tests."], "caution": "Some of these results are doubtful; see the notes after them.", "structure": {"cell": {"a": 5.536, "c": 11.236}, "sites": [["Ga", "8d", 0.2392, 0.25, 0.125], ["Si", "4a", 0, 0, 0], ["S", "4b", 0, 0, 0.5]], "relaxed_in": "r²SCAN", "starting_structure": "a calculated one from the Alexandria database"}, "values": {"host_band_gap_eV": 2.12, "stable_charges": null, "transition_levels": [{"charges": "0/-1", "above_valence_band_eV": 0.68, "below_conduction_band_eV": 1.44}, {"charges": "-1/-2", "above_valence_band_eV": 1.01, "below_conduction_band_eV": 1.1}]}, "ground_state": {"method": "r²SCAN", "program": "our DFT code", "energy_above_hull_meV_per_atom": 51, "magnetic_order": "none"}, "notes_on_the_results": {"notes": ["VASP then ran HSE06 on four of the defect's structures and on the perfect cell, with the atoms held. Those are the states that were stable in r²SCAN or might become so, and the hybrid hasn't tested any other charge. The valence-band top is the perfect cell's highest level, moved by r²SCAN's step from its k-point to the true top, and the gap of 2.1 eV is HSE06's by our DFT code.", "A carrier is widely spread in the hybrid. In so small a cell its exchange with itself and the size correction then make its level too deep, so that isn't settled.", "A charge of +2 isn't counted, since its last carriers are probably the band's own, which only so small a cell holds near the defect.", "As the Fermi level rises through the gap, the defect's charge seems to go from +2 to 0, then −1, then −2. (+2/0) isn't settled, and came out 0.09 eV above the valence-band top and 2.02 eV below the conduction-band bottom. It takes more than one electron at once, and there the charge +1 lies at most 0.09 eV higher (which is what a free hole adds to the charge of 0), so the size of any negative U isn't known. (0/−1) lies 0.68 eV above the valence-band top and 1.44 eV below the conduction-band bottom. (−1/−2) lies 1.01 eV above the valence-band top and 1.10 eV below the conduction-band bottom.", "Counting from the valence-band top, the study from r²SCAN's energies, in the same gap, has (0/−1) at 0.22 eV; (−1/−2) at 1.02 eV.", "At a charge of −2, it has 4 Ga at 2.36 Å, where S had 4 Ga at 2.44 Å. At a charge of −1, with one unpaired electron and 63% of the atoms' spin on three Si and two Ga, it has 4 Ga at 2.37 to 2.42 Å, where S had 4 Ga at 2.44 Å. At a charge of 0, it has 4 Ga at 2.36 to 2.50 Å, where S had 4 Ga at 2.44 Å. At a charge of +2, it has 4 Ga at 2.46 to 2.51 Å, where S had 4 Ga at 2.44 Å.", "At a charge of +2 a carrier has a wide orbital, which in so small a cell gains up to 0.13 eV too much by exchange with itself, so it may be bound that much less.", "That near the valence-band top, and at so high a charge, (+2/0) may not lie in the gap at all, given the error of the correction for the cell's size."], "on_the_method": {"known_error": "This sort of defect wasn't checked systematically, but donors' levels deeper than 0.1 eV were 0.3 eV from measured ones on average, and anion vacancies' 0.5 eV."}}, "run_times": {"this_property": ["Our DFT code, r²SCAN single point (8 atoms, 75 k-points): 6 s on 4 vCPUs (AMD EPYC).", "Our DFT code, HSE06 single point with band energies (8 atoms, 75 k-points, bands at 2 k-points): 42 s on 16 vCPUs (AMD EPYC).", "Our DFT code, r²SCAN single point with band energies (8 atoms, 147 k-points, bands at 4 k-points): 6 s on 4 vCPUs (Intel Xeon 6975P-C).", "Our DFT code, r²SCAN DFPT Γ-point phonons, permittivity and Born charges with their ground state (8 atoms, 5×5×5 k-mesh, 9×9×9 k-mesh for the density and further k-points of its own for the field's response): 46 s on 16 vCPUs (AMD EPYC).", "pydefect, finite-size charge corrections, 19 runs: 2 to 3 s each on 4 vCPUs, summing to 43 s.", "Its runs, timed or not, include those on the perfect crystal, and the semilocal search for the defect's structures."]}}